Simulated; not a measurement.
{"formula": "GaS", "space_group": "C2/m", "property": "band gap", "method": {"name": "HSE06, without phonons or spin–orbit coupling, but for the values that name the coupling", "program": "dft", "known_error": "In our tests on 150 semiconductors to which it gave 1 to 4 eV, HSE06 missed the measured gap by 0.3 eV on average, and was up to about 1 eV too narrow in ionic ones."}, "notes": ["HSE06's band edges were sought on its k-mesh, at points where the ground state's bands lie at or near their edges, and where its own levels pointed to a narrower gap. So a place that symmetry doesn't fix is usually taken from those bands, and is only rough.", "Coordinates of k are in the reciprocal axes of the conventional cell."], "values": {"band_gap_eV": 2.74, "gap_type": "indirect", "valence_top_at": "near k = (0.83, 0, 0.19)", "conduction_bottom_at": "zone-boundary point k = (1, 0, −0.5)", "least_direct_gap_eV": 2.77, "least_direct_gap_at": "zone-boundary point k = (1, 0, −0.5)", "band_gap_with_spin_orbit_eV": 2.73}, "measured": ["Measured on GaS (P63/mmc): band gap 2.53 eV.", "Measured on GaS (phase not stated): band gap 2.5 eV (indirect, bulk).", "Measured on GaS (β): band gap 2.5 eV (indirect).", "Measured on GaS (P63/mmc): smallest direct gap 2.79 eV (powder, diffuse reflectance).", "Measured on GaS (hexagonal, P63/mmc): smallest direct gap 3.05 eV."], "structure": {"cell": {"a": 16.001, "b": 3.58, "c": 9.395, "beta": 103.98}, "sites": [["Ga", "4i", 0.0686, 0, 0.0905], ["Ga", "4i", 0.2503, 0, 0.7007], ["Ga", "4i", 0.3631, 0, 0.5715], ["S", "4i", 0.0473, 0, 0.3321], ["S", "4i", 0.3448, 0, 0.3185], ["S", "4i", 0.3417, 0, 0.936]], "relaxed_in": "r²SCAN+rVV10", "starting_structure": "a calculated one from the Alexandria database"}, "ground_state": {"method": "r²SCAN+rVV10", "program": "dft", "energy_above_hull_meV_per_atom": 36, "band_gap_eV": 2.21, "magnetic_order": "none"}, "notes_on_the_results": {"notes": ["At their nearest, the two edges' k-points lie 0.24 Å⁻¹ apart.", "The gap with spin–orbit coupling is HSE06's, less the 0.01 eV that the coupling takes from the gap in r²SCAN on this structure.", "The remaining notes are on the crystal's structure and ground state.", "The crystal lies 36 meV per atom above another structure of this formula, a measured one (COD 9008966) in space group P6_3/mmc."]}, "run_times": {"this_property": ["HSE06 single point with band energies (12 atoms, 60 k-points, bands at 5 k-points): 33 s on 16 vCPUs (AMD EPYC).", "r²SCAN single point, 2 runs (12 atoms): 12 s (60 k-points) and 17 s (180 k-points) on 4 vCPUs (AMD EPYC).", "r²SCAN single point with band energies (12 atoms, 60 k-points, bands at 90 k-points): 8 s on 16 vCPUs (AMD EPYC).", "r²SCAN single point with band energies, 2 runs (12 atoms, 60 k-points): 11 s (bands at 11 k-points) and 12 s (bands at 18 k-points) on 4 vCPUs (AMD EPYC).", "r²SCAN+SOC single point with band energies (12 atoms, 60 k-points, with a search for the band edges over many further k-points): 14 s on 16 vCPUs (AMD EPYC).", "Together these used 18 vCPU-minutes.", "Of these, the runs added for a study of the band edges with spin–orbit coupling (methods run: r²SCAN, r²SCAN+SOC) used 9.3 vCPU-minutes.", "A calculation may also rest on runs that weren't added for it."]}}